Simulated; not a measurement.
{"formula": "WCrSi4", "space_group": "C2/m", "property": "relaxed structure and formation energy", "method": {"name": "r²SCAN", "program": "our DFT code", "known_error": "On alloys and other crystals with few anions or none in our tests, it missed measured formation enthalpies by 0.05 eV per atom and volumes by 1.5% on average. Its competing phases and elements may have used any of our builds. Put on one zero, their energies agreed within 0.13 meV per atom in nine of ten, but about one magnetic run in fifty ended in another state."}, "notes": ["A learned potential took the relaxation's first steps, and DFT finished it. No distortion of lower symmetry was looked for, except any that an order of spins or orbitals brings, so the crystal may be unstable against one.", "The values with spin–orbit coupling rest on a further run, with no atom moved. All the others leave it out. In our tests on six compounds, our DFT code and VASP differed by 0.01 eV per atom on average in the coupling's effect on the formation energy.", "The hull is built from a list of measured and predicted phases of these elements, in the same method. Most of those were relaxed by a learned potential and then loosely by DFT, which in a few left the potential's cell as it was.", "In our tests the cohesive energies of 22 transition metals missed by 0.4 eV per atom on average, and a compound carries its elements' errors in proportion.", "The states at the Fermi level are averaged over about 0.1 eV.", "A label such as Si1 counts that element's sites, in the structure's order.", "The formation energy is relative to bcc W, antiferromagnetic bcc Cr and diamond Si.", "r²SCAN puts the magnetic metals Cr, Fe and Co too low in energy beside many of their compounds, so one that has been made can seem unstable, most of all where that element is among its competing phases. In our tests, the formation energies of CoSb, Co₂P, Zr₂Co, HfCo₂, FeGe, FeSi and Cr₃Si lay about 0.1 to 0.2 eV per atom above measured ones, but those of Pt's alloys with Cr or Fe (CrPt₃, FePt, FePt₃ and Fe₃Pt) lay about as far below."], "caution": "Some of these results are doubtful; see the notes after them.", "values": {"formation_energy_eV_per_atom": -0.263, "energy_above_hull_meV_per_atom": 27, "cohesive_energy_eV_per_atom": 5.28, "band_gap_eV": 0.0, "states_at_fermi_level_per_eV_per_atom": 0.08, "unenhanced_sommerfeld_coefficient_mJ_per_K2_per_mol_of_atoms": 0.18, "density_g_per_cm3": 7.66, "volume_Å3_per_atom": 12.58, "magnetic_order": "none", "formation_energy_with_spin_orbit_eV_per_atom": -0.251, "band_gap_with_spin_orbit_eV": 0.0, "states_at_fermi_level_with_spin_orbit_per_eV_per_atom": 0.08, "dimensions_of_bonding": 3, "is_polar": false, "nearest_neighbours_Å": {"Si–Si": 2.5, "Cr–Si": 2.51, "W–Si": 2.58}, "neighbours": {"W": "10 Si at 2.58 Å, 2 Cr at 3.13 Å and 2 W at 3.15 Å", "Cr": "10 Si (4 at 2.51, 4 at 2.52 and 2 at 2.57 Å), 2 W at 3.13 Å and 2 Cr at 3.15 Å", "Si1": "5 Si (1 at 2.50, 2 at 2.52 and 2 at 2.58 Å), 3 Cr (2 at 2.52 and 1 at 2.57 Å) and 2 W at 2.58 Å", "Si2": "5 Si (1 at 2.50, 2 at 2.58 and 2 at 2.66 Å), 2 Cr at 2.51 Å and 3 W at 2.58 Å"}, "lowest_mixture_of_other_formulas": [{"formula": "CrSi2", "space_group": "I4/mmm", "share_of_atoms": 0.5, "formation_energy_eV_per_atom": -0.267, "structure_is_from": "the Materials Project"}, {"formula": "WSi2", "space_group": "I4/mmm", "share_of_atoms": 0.5, "formation_energy_eV_per_atom": -0.312, "structure_is_from": "the Materials Project"}], "energy_above_that_mixture_meV_per_atom": 27}, "structure": {"cell": {"a": 8.271, "b": 3.147, "c": 6.265, "beta": 112.19}, "sites": [["W", "2a", 0, 0, 0], ["Cr", "2c", 0, 0, 0.5], ["Si", "4i", 0.3361, 0, 0.6595], ["Si", "4i", 0.3369, 0, 0.1778]], "relaxed_in": "r²SCAN", "before_relaxation": {"source": "a calculated one from the Alexandria database", "space_group": "C2/m", "cell": {"a": 8.337, "b": 3.168, "c": 6.314, "beta": 112.2}, "sites": [["W", "2a", 0, 0, 0], ["Cr", "2c", 0, 0, 0.5], ["Si", "4i", 0.3354, 0, 0.6596], ["Si", "4i", 0.3366, 0, 0.1774]]}}, "notes_on_the_results": {"notes": ["Another structure of this formula, one built by analogy with a form of WMoSi₄, in space group P4/mmm, lies 5 meV per atom below the crystal. That structure has a formation energy of −0.268 eV per atom and 12.6 Å³ per atom, and is listed with 6 atoms in its primitive cell. On its own mesh of k-points, that structure's gap is zero in r²SCAN.", "The CrSi₂ in the mixture lies 21 meV per atom below a measured form, which is in space group P6_422 (COD 1532201).", "No lower state came from starting with parallel or opposed spins.", "Its electrons could fill whole bands, but these overlap the next by at least 0.75 eV."]}, "run_times": {"relaxation_and_ground_state": ["The learned potential PET-OMat, first guess at the structure, which DFT may not use (6 atoms): 12 s on 4 vCPUs (AMD EPYC).", "Our DFT code, r²SCAN single point, 10 runs (6 atoms): from 8 s (512 k-points, light settings) to 26 s (484 k-points, spin-polarised, light settings) on 4 vCPUs (Intel Xeon), summing to 3.0 min.", "Our DFT code, r²SCAN single point, 9 runs (spin-polarised, light settings): from 8 s (12 atoms, 240 k-points) to 48 s (24 atoms, 144 k-points) on 16 vCPUs, summing to 2.9 min.", "Our DFT code, r²SCAN relaxation (6 atoms, 480 k-points, 6 steps): 10 s on 16 vCPUs (Intel Xeon).", "Our DFT code, r²SCAN single point with band energies, 2 runs (6 atoms, 675 k-points): 6 s (bands at 869 k-points) and 16 s (bands at 2,944 k-points) on 16 vCPUs (AMD EPYC).", "Our DFT code, r²SCAN single point with band energies, 2 runs (6 atoms, 675 k-points, bands at 26 k-points): 15 to 16 s each on 4 vCPUs (Intel Xeon).", "Our DFT code, r²SCAN single point with density of states (6 atoms, 240 k-points, 1,920-point k-mesh for the density of states): 8 s on 16 vCPUs (Intel Xeon).", "Our DFT code, r²SCAN+SOC single point with density of states (6 atoms, 240 k-points, 1,920-point k-mesh for the density of states): 44 s on 16 vCPUs (Intel Xeon).", "Together these used 84 vCPU-minutes."]}}